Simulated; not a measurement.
{"formula": "SrMg3Au3", "space_group": "P6_3/m", "property": "Mössbauer parameters", "of": {"nucleus": "197Au"}, "method": {"name": "r²SCAN", "program": "dft", "known_error": "Those of linear gold(I) were 11 to 38% too small, and those of square-planar gold(III) up to 1.9 mm/s off, most of all where the measured one is near zero."}, "notes": ["Spin–orbit coupling is left out, which can move the gradients at and beside Au. In our tests it moved some heavy elements' by next to nothing, and Bi's in Bi₂Se₃ by over half.", "The line was fitted to shifts from −1.47 to +2.45 mm/s, so one outside that range may be further off."], "structure": {"cell": {"a": 9.087, "c": 4.519}, "sites": [["Sr", "2c", "1/3", "2/3", 0.25], ["Mg", "6h", 0.2796, 0.0396, 0.25], ["Au", "6h", 0.4312, 0.3836, 0.25]], "relaxed_in": "r²SCAN", "starting_structure": "a calculated one from the Alexandria database"}, "values": {"sites": {"Au": {"isomer_shift_mm_per_s": null, "quadrupole_splitting_mm_per_s": 3.08, "Vzz_1e21_V_per_m2": 28.8, "asymmetry": 0.22, "Vzz_axis": "at right angles to c"}}}, "ground_state": {"method": "r²SCAN", "program": "dft", "energy_above_hull_meV_per_atom": 80, "magnetic_order": "none"}, "notes_on_the_results": {"notes": ["The parameters are for atoms at rest. Velocities are for the γ ray of 77.3 keV. The splitting has the sign of eQVzz, for the ground level's tabulated quadrupole moment Q of +547 mb (Stone, IAEA, INDC(NDS)-0833, 2021).", "At Au the isomer shift comes out as +5.77 mm/s.", "By Löwdin's projections in the DFT code, Au's d orbitals hold 9.78 electrons, and dxy + dx²−y² − (dxz + dyz)/2 − dz² is −0.01, with z along the axis of Vzz. These counts move charge from anions to cations, so they compare only between sites with like neighbours, and to about 0.03 electron. A positive imbalance makes Vzz more positive, but uneven p orbitals, which aren't counted, often outweigh it.", "The isomer shift is against a source in Pt, from the density at the nucleus by a straight line that is fitted to the measured shifts of 12 sites. It misses those by nearly a fifth of their range, so the shift isn't given as a value."]}, "run_times": {"this_property": ["r²SCAN single point with electric field gradients (14 atoms, 686 k-points): 53 s on 4 vCPUs (Intel Xeon).", "r²SCAN single point with electric field gradients on a coarser k-mesh as a check (14 atoms, 396 k-points): 88 s on 4 vCPUs (Intel Xeon).", "r²SCAN single point (14 atoms, 396 k-points): 20 s on 16 vCPUs (Intel Xeon).", "Together these used 15 vCPU-minutes."]}}